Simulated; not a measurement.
{"formula": "TiFeCoAl", "space_group": "F-43m", "property": "dielectric response", "method": {"name": "r²SCAN perturbation theory, at 0 K", "program": "dft", "known_error": "In our tests against measurements, in r²SCAN, electronic permittivities over 5, in transition metals' compounds, were typically 16% too high (12 crystals), and static ones over 40 were from 6 to 130% too high, the largest worst (8, mostly measured at room temperature)."}, "notes": ["In our tests on crystals that have gaps under 1.5 eV and no Pb or Bi, the electronic permittivity was up to 40% off.", "The indices and the reflectance, at normal incidence, hold well below the gap and above the vibrations, and the polarisability is by Clausius and Mossotti's relation.", "The listed frequencies are harmonic, at Γ and transverse, with each degenerate set given once. Stability away from Γ wasn't calculated.", "The static permittivity is for a cell that keeps its shape, so it leaves out any part from a piezoelectric strain.", "The remaining notes are on the crystal's structure and ground state.", "In an intermetallic compound, boride, carbide or silicide of a transition metal, the gap in r²SCAN can be too wide as well as too narrow."], "caution": "Some of these results are doubtful; see the notes after them.", "values": {"static_permittivity": 53.0, "electronic_permittivity": 35.6, "ionic_permittivity": 17.4, "refractive_index": 5.97, "principal_refractive_indices": [5.966, 5.966, 5.966], "birefringence": 0.0, "reflectance_below_the_gap": 0.508, "electronic_polarisability_Å3_per_formula_unit": 10.5, "static_permittivity_tensor": [[53.0, 0, 0], [0, 53.0, 0], [0, 0, 53.0]], "electronic_permittivity_tensor": [[35.6, 0, 0], [0, 35.6, 0], [0, 0, 35.6]], "born_charges_e": [{"site": "Ti", "mean": 5.54}, {"site": "Fe", "mean": -4.19}, {"site": "Co", "mean": -4.17}, {"site": "Al", "mean": 2.82}], "infrared_active_frequencies_cm-1": [286, 298, 366], "permittivity_that_each_adds": [5.18, 10.4, 1.81], "other_optical_frequencies_cm-1": [], "highest_polar_longitudinal_frequency_cm-1": 388}, "structure": {"cell": {"a": 5.761}, "sites": [["Ti", "4a", 0, 0, 0], ["Fe", "4c", 0.25, 0.25, 0.25], ["Co", "4d", 0.75, 0.75, 0.75], ["Al", "4b", 0.5, 0.5, 0.5]], "relaxed_in": "r²SCAN", "starting_structure": "a calculated one from the Materials Project"}, "ground_state": {"method": "r²SCAN", "program": "dft", "energy_above_hull_meV_per_atom": 0, "magnetic_order": "none"}, "notes_on_the_results": {"notes": ["The k-mesh may be coarse for the vibrations. It wasn't refined further, since a small error in their forces would change the static permittivity by under 4%.", "The least direct gap is only 0.44 eV in r²SCAN, whose gaps are usually too narrow, so the electronic permittivity and the figures that grow with it may be too large. In our tests r²SCAN's ε∞ was 7% above measurement in GaAs, but 29% in Cu₂O, whose band edge has d states.", "Of the 17.4 that the ions add to the mean permittivity, 10.4 comes from the vibration at 298 cm⁻¹ (kinetic energy 52% Fe and 48% Ti), 5.18 from that at 286 cm⁻¹ (66% Co, 19% Ti and 13% Fe) and 1.81 from that at 366 cm⁻¹ (85% Al). The polar vibrations' mean frequency, weighted by what each adds and taken over inverse squares, is 299 cm⁻¹.", "The lowest optical vibration's kinetic energy is 66% Co, 19% Ti and 13% Fe, and the highest one's 85% Al."]}, "run_times": {"this_property": ["r²SCAN DFPT Γ-point phonons, permittivity and Born charges with their ground state (4 atoms, 9×9×9 k-mesh, 16×16×16 k-mesh for the density and further k-points of its own for the field's response): 2.5 min on 4 vCPUs (Intel Xeon)."]}}